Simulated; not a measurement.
{"formula": "AlTaO4", "space_group": "I4_1/a", "property": "phonon spectrum", "method": {"name": "harmonic phonons by finite displacements in r²SCAN", "program": "The DFT code for the forces and phonopy 4.13 for the interpolation, with our own scripts for the force constants and sums", "known_error": "In our tests of r²SCAN on insulators without moments, the highest optical frequency at Γ, without any longitudinal shift, was typically 1.3% from the measured one (91 crystals) and the entropy at 298 K 1.2% (62), with nine in ten within about 6 and 4%, but one soft polar mode was 30% too low."}, "notes": ["The force constants are from frozen waves at 10 distinct wavevectors, on a superlattice that is at least 13 Å across.", "The LO–TO splitting is from Born charges and ε∞ found by perturbation theory with r²SCAN.", "The optical frequencies at Γ are without the shift of the longitudinal modes.", "The sums over the modes are given whether or not the crystal survives to each temperature, and leave out anharmonicity and thermal expansion.", "An instability between the calculated wavevectors could be missed, as could a weak one to a uniform strain.", "The Debye temperature is that of a Debye spectrum with the same mean frequency, and can lie far from the usual one, which rests on the sound waves.", "The dispersion's lines are in the reciprocal axes of the conventional cell, and run from Γ up to the wave that doubles the primitive cell. At ζ = 0 the longitudinal modes have their shift for that direction.", "Wavevectors q are in the reciprocal axes of the conventional cell.", "The values leave out spin–orbit coupling.", "The remaining notes are on the crystal's structure and ground state.", "In a wide-gap oxide of Ti, V, Nb, Ta, Mo or W, the gap in r²SCAN is typically 0 to 15% below the measured edge of absorption, by our tests."], "values": {"has_imaginary_modes": false, "highest_frequency_cm-1": 899, "optical_frequencies_at_gamma_cm-1": [168, 168, 184, 192, 207, 207, 285, 293, 299, 299, 320, 334, 334, 354, 400, 434, 471, 471, 507, 507, 521, 521, 537, 643, 677, 708, 708, 710, 754, 774, 822, 835, 835], "highest_longitudinal_frequency_at_gamma_cm-1": 892, "frequencies_at_zone_boundary_cm-1": {"q = (0, 0, 1)": [67, 67, 137, 137, 160, 160, 190, 190, 231, 231, 243, 243, 342, 342, 344, 344, 405, 405, 467, 467, 504, 504, 544, 544, 558, 558, 702, 702, 708, 708, 722, 722, 812, 812, 836, 836], "q = (1/2, 0, 1/2)": [68, 116, 127, 168, 192, 194, 227, 242, 261, 268, 270, 290, 310, 315, 341, 351, 370, 411, 444, 449, 465, 471, 532, 539, 578, 596, 604, 649, 662, 718, 756, 787, 800, 821, 836, 895], "q = (1/2, 1/2, 0)": [108, 108, 135, 135, 180, 180, 245, 245, 283, 283, 299, 299, 326, 326, 336, 336, 392, 392, 440, 440, 473, 473, 547, 547, 582, 582, 622, 622, 719, 719, 731, 731, 817, 817, 845, 845]}, "dispersion_cm-1": {"(ζ, 0, 0)": {"ζ = 0": [0, 0, 0, 168, 168, 184, 192, 207, 285, 290, 293, 299, 299, 320, 334, 354, 368, 400, 434, 471, 471, 507, 521, 521, 537, 565, 643, 677, 708, 710, 754, 774, 822, 835, 835, 892], "ζ = 1/2": [68, 97, 144, 158, 176, 210, 228, 237, 242, 262, 291, 297, 303, 329, 333, 333, 378, 421, 423, 451, 464, 510, 531, 543, 552, 587, 616, 652, 660, 718, 766, 767, 812, 820, 835, 895], "ζ = 1": [67, 67, 137, 137, 160, 160, 190, 190, 231, 231, 243, 243, 342, 342, 344, 344, 405, 405, 467, 467, 504, 504, 544, 544, 558, 558, 702, 702, 708, 708, 722, 722, 812, 812, 836, 836]}, "(ζ, ζ, 0)": {"ζ = 0": [0, 0, 0, 168, 168, 184, 192, 207, 285, 290, 293, 299, 299, 320, 334, 354, 368, 400, 434, 471, 471, 507, 521, 521, 537, 565, 643, 677, 708, 710, 754, 774, 822, 835, 835, 892], "ζ = 1/4": [74, 89, 131, 150, 179, 195, 227, 238, 267, 269, 291, 302, 306, 332, 340, 357, 377, 413, 414, 445, 451, 507, 511, 537, 564, 580, 628, 651, 704, 724, 748, 767, 803, 817, 837, 889], "ζ = 1/2": [108, 108, 135, 135, 180, 180, 245, 245, 283, 283, 299, 299, 326, 326, 336, 336, 392, 392, 440, 440, 473, 473, 547, 547, 582, 582, 622, 622, 719, 719, 731, 731, 817, 817, 845, 845]}, "(0, 0, ζ)": {"ζ = 0": [0, 0, 0, 168, 168, 184, 196, 207, 207, 285, 299, 299, 320, 334, 334, 354, 400, 411, 434, 471, 471, 507, 507, 521, 521, 643, 677, 706, 708, 708, 735, 754, 774, 822, 835, 835], "ζ = 1/2": [45, 45, 104, 154, 154, 178, 199, 204, 204, 257, 257, 295, 306, 342, 342, 364, 407, 416, 452, 468, 468, 501, 501, 544, 544, 613, 690, 705, 708, 708, 730, 733, 794, 820, 836, 836], "ζ = 1": [67, 67, 137, 137, 160, 160, 190, 190, 231, 231, 243, 243, 342, 342, 344, 344, 405, 405, 467, 467, 504, 504, 544, 544, 558, 558, 702, 702, 708, 708, 722, 722, 812, 812, 836, 836]}}, "density_of_states": {"bin_width_cm-1": 50, "percent_of_modes": [0, 3, 5, 8, 7, 9, 11, 4, 6, 7, 5, 6, 4, 3, 6, 3, 8, 3]}, "mean_frequency_cm-1": 447, "mean_frequency_by_element_cm-1": {"Al": 438, "Ta": 184, "O": 515}, "debye_temperature_of_the_mean_frequency_K": 858, "widest_gap_cm-1": 0, "zero_point_energy_meV_per_atom": 83.2, "vibrational_free_energy_meV_per_atom": {"50 K": 83, "100 K": 82, "200 K": 76, "298 K": 64, "600 K": -6, "1000 K": -152}, "vibrational_entropy_J_per_K_mol_atoms": {"50 K": 0.7, "100 K": 3.0, "200 K": 9.0, "298 K": 14.9, "600 K": 28.8, "1000 K": 40.7}, "isochoric_heat_capacity_J_per_K_mol_atoms": {"50 K": 1.6, "100 K": 5.4, "200 K": 12.4, "298 K": 16.9, "600 K": 22.3, "1000 K": 23.9}, "isochoric_specific_heat_at_298_K_J_per_g_K": 0.374, "mean_on_site_force_constant_N_per_m": {"Al": 371, "Ta": 502, "O": 292}, "rms_displacement_along_one_axis_at_298_K_Å": {"Al": 0.065, "Ta": 0.053, "O": 0.071}, "rms_displacement_along_one_axis_at_0_K_Å": {"Al": 0.043, "Ta": 0.026, "O": 0.051}, "rms_displacement_by_axis_at_298_K_Å": {"Al": {"c": 0.078, "perpendicular to c": 0.058}, "Ta": {"c": 0.049, "perpendicular to c": 0.055}, "O": {"c": 0.069, "perpendicular to c": 0.071}}}, "measured": ["Measured on TaAlO4 (C2/m): heat capacity 97.08 J/(mol K) (polycrystal, 273 K, DSC).", "Measured on TaAlO4 (C2/m): heat capacity 97.08 J/(mol K), or 16.18 J/(K·mol of atoms) (polycrystal, 273 K, DSC)."], "structure": {"origin_choice": 2, "cell": {"a": 4.763, "c": 10.13}, "sites": [["Al", "4a", 0, 0.25, 0.125], ["Ta", "4b", 0, 0.25, 0.625], ["O", "16f", 0.1849, 0.0276, 0.7959]], "relaxed_in": "r²SCAN", "starting_structure": "a calculated one from the Open Quantum Materials Database"}, "ground_state": {"method": "r²SCAN", "program": "dft", "energy_above_hull_meV_per_atom": 58, "magnetic_order": "none"}, "notes_on_the_results": {"notes": ["The zone's boundary is listed only where a wave doubles the cell. The softest mode there has 77% of its kinetic energy on Ta, 13% on O and 10% on Al, and moves the atoms mostly perpendicular to c.", "The spectrum has no gap wider than 6 cm⁻¹.", "The remaining notes are on the crystal's structure and ground state.", "The crystal's relaxation began in space group C2/c with 12 atoms in the primitive cell, and ended within 0.03 Å of the higher symmetry of space group I4_1/a.", "The crystal lies 58 meV per atom above another structure of this formula, a measured one (COD 9004254) in space group Pbcn."]}, "run_times": {"this_property": ["r²SCAN single point, 13 runs (12 atoms, 128 k-points): 9 to 26 s each on 4 vCPUs (Intel Xeon), summing to 4.6 min.", "r²SCAN single point, 87 runs: from 7 s (24 atoms, 64 k-points) to 45 s (48 atoms, 32 k-points) on 16 vCPUs, summing to 32 min.", "r²SCAN DFPT permittivity and Born charges with their ground state (12 atoms, 75 k-points, further k-points of its own for the field's response): 12 s on 16 vCPUs (Intel Xeon).", "phonopy, phonon spectrum and thermal properties from given force constants (12 atoms): 7 s on 4 vCPUs (AMD EPYC).", "phonopy, phonon density of states from given force constants (12 atoms): 3 s on 4 vCPUs (AMD EPYC).", "phonopy, phonon dispersion from given force constants (12 atoms): 2 s on 4 vCPUs (AMD EPYC).", "Together these used 8.9 vCPU-hours."]}}